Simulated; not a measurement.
{"formula": "Ba2Zn4In3Al", "space_group": "P-4m2", "property": "electric field gradients and quadrupole couplings", "method": {"name": "r²SCAN", "program": "dft", "known_error": "In our tests on 74 crystals, 83 quadrupole couplings of various elements lay typically 10% from the measured ones, and within 25% four times in five, though small ones can be far off."}, "notes": ["The gradients are for atoms at rest. Vzz is the tensor's principal value of largest size. A coupling is the size of eQVzz/h, for the isotope's tabulated quadrupole moment Q (Stone, IAEA, INDC(NDS)-0833, 2021). A site's number counts its element's sites in the structure's order.", "Spin–orbit coupling is left out, which can move the gradients at and beside In. In our tests it moved some heavy elements' by next to nothing, and Bi's in Bi₂Se₃ by over half."], "structure": {"cell": {"a": 4.646, "c": 11.464}, "sites": [["Ba", "2g", 0, 0.5, 0.249], ["Zn", "1a", 0, 0, 0], ["Zn", "1b", 0.5, 0.5, 0], ["Zn", "2g", 0, 0.5, 0.6292], ["In", "1c", 0.5, 0.5, 0.5], ["In", "2g", 0, 0.5, 0.8716], ["Al", "1d", 0, 0, 0.5]], "relaxed_in": "r²SCAN", "starting_structure": "a calculated one from the Alexandria database"}, "values": {"sites": {"Ba": {"Vzz_1e21_V_per_m2": 3.54, "asymmetry": 0.09, "isotope": "137Ba", "quadrupole_coupling_size_MHz": 20.2, "highest_NQR_line_MHz": 10.1}, "Zn1": {"Vzz_1e21_V_per_m2": -2.42, "asymmetry": 0.0, "isotope": "67Zn", "quadrupole_coupling_size_MHz": 7.14, "highest_NQR_line_MHz": 2.14}, "Zn2": {"Vzz_1e21_V_per_m2": -2.33, "asymmetry": 0.0, "isotope": "67Zn", "quadrupole_coupling_size_MHz": 6.89, "highest_NQR_line_MHz": 2.07}, "Zn3": {"Vzz_1e21_V_per_m2": -0.44, "asymmetry": 0.69, "isotope": "67Zn", "quadrupole_coupling_size_MHz": 1.3, "highest_NQR_line_MHz": 0.361}, "In1": {"Vzz_1e21_V_per_m2": -7.4, "asymmetry": 0.0, "isotope": "115In", "quadrupole_coupling_size_MHz": 138, "highest_NQR_line_MHz": 23.0}, "In2": {"Vzz_1e21_V_per_m2": 1.86, "asymmetry": 0.12, "isotope": "115In", "quadrupole_coupling_size_MHz": 34.8, "highest_NQR_line_MHz": 5.79}, "Al": {"Vzz_1e21_V_per_m2": -1.71, "asymmetry": 0.0, "Vzz_axis": "along c", "isotope": "27Al", "quadrupole_coupling_size_MHz": 6.08, "highest_NQR_line_MHz": 1.82}}}, "ground_state": {"method": "r²SCAN", "program": "dft", "energy_above_hull_meV_per_atom": 64, "magnetic_order": "none"}, "notes_on_the_results": {"notes": ["By Löwdin's projections, Al's p orbital along the axis of Vzz holds 0.95 electrons, and the two across it 0.75 each on average. These counts move charge from anions to cations, so they compare only between sites with like neighbours, and to about 0.03 electron. In our tests an imbalance of under 0.2 electron followed the gradient poorly.", "At Ba, Zn1, Zn2, Zn3, In1 and In2, a coarser mesh of k-points may change the gradient by up to a quarter, or by 0.04 × 10²¹ V/m² where it is small."]}, "run_times": {"this_property": ["r²SCAN single point with electric field gradients, 2 runs (10 atoms): 18 s (768 k-points) and 28 s (1,620 k-points) on 16 vCPUs.", "r²SCAN single point (10 atoms, 384 k-points): 41 s on 4 vCPUs (AMD EPYC).", "Together these used 15 vCPU-minutes."]}}